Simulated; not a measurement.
{"formula": "Y6SbS4", "space_group": "Cmcm", "property": "electric field gradients and quadrupole couplings", "method": {"name": "r²SCAN", "program": "dft", "known_error": "In our tests on 74 crystals, 83 quadrupole couplings of various elements lay typically 10% from the measured ones, and within 25% four times in five, though small ones can be far off."}, "notes": ["The gradients are for atoms at rest. Vzz is the tensor's principal value of largest size. A coupling is the size of eQVzz/h, for the isotope's tabulated quadrupole moment Q (Stone, IAEA, INDC(NDS)-0833, 2021). A site's number counts its element's sites in the structure's order.", "Spin–orbit coupling is left out, which can move the gradients at and beside Sb. In our tests it moved some heavy elements' by next to nothing, and Bi's in Bi₂Se₃ by over half."], "structure": {"cell": {"a": 3.996, "b": 12.855, "c": 19.992}, "sites": [["Y", "4a", 0, 0, 0], ["Y", "4c", 0, 0.1557, 0.25], ["Y", "8f", 0, 0.2703, 0.5903], ["Y", "8f", 0, 0.4561, 0.1595], ["Sb", "4c", 0, 0.8338, 0.25], ["S", "8f", 0, 0.0909, 0.1221], ["S", "8f", 0, 0.3601, 0.0374]], "relaxed_in": "r²SCAN", "starting_structure": "a calculated one from the Alexandria database"}, "values": {"sites": {"Y1": {"Vzz_1e21_V_per_m2": -3.48, "asymmetry": 0.2}, "Y2": {"Vzz_1e21_V_per_m2": 3.89, "asymmetry": 0.61}, "Y3": {"Vzz_1e21_V_per_m2": 2.31, "asymmetry": 0.0}, "Y4": {"Vzz_1e21_V_per_m2": -1.75, "asymmetry": 0.38}, "Sb": {"Vzz_1e21_V_per_m2": -14.1, "asymmetry": 0.68, "Vzz_axis": "along a", "isotope": "121Sb", "quadrupole_coupling_size_MHz": 185, "highest_NQR_line_MHz": 51.5}, "S1": {"Vzz_1e21_V_per_m2": -1.23, "asymmetry": 0.52, "isotope": "33S", "quadrupole_coupling_size_MHz": 2.06, "highest_NQR_line_MHz": 1.07}, "S2": {"Vzz_1e21_V_per_m2": 0.45, "asymmetry": 0.62, "isotope": "33S", "quadrupole_coupling_size_MHz": 0.755, "highest_NQR_line_MHz": 0.401}}}, "ground_state": {"method": "r²SCAN", "program": "dft", "energy_above_hull_meV_per_atom": 8, "magnetic_order": "none"}, "notes_on_the_results": {"notes": ["By Löwdin's projections, Sb's p orbital along the axis of Vzz holds 1.33 electrons, and the two across it 1.28 each on average. These counts move charge from anions to cations, so they compare only between sites with like neighbours, and to about 0.03 electron. In our tests an imbalance of under 0.2 electron followed the gradient poorly.", "At Y1, Y2, Y3, Y4, S1 and S2, a coarser mesh of k-points may change the gradient by up to a quarter, or by 0.04 × 10²¹ V/m² where it is small."]}, "run_times": {"this_property": ["r²SCAN single point with electric field gradients, 2 runs (22 atoms): 26 s (216 k-points) and 31 s (384 k-points) on 16 vCPUs (AMD EPYC).", "r²SCAN single point (22 atoms, 216 k-points): 35 s on 16 vCPUs (AMD EPYC).", "Together these used 25 vCPU-minutes."]}}